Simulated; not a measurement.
{"material": "amorphous Ba₀.₆Y₀.₄O₁.₂ on SiGe₃", "family": "amorphous insulators on silicon, germanium and other cubic channels", "design": {"channel": "SiGe3", "host": "Ba", "guest": "Y", "share": 0.4, "nitrogen": 0}, "what": "one cell of amorphous Ba₀.₆Y₀.₄O₁.₂", "formula": "Ba24Y16O48", "method": "Quenched from the melt with the learned potential PET-MAD, which also gave the vibrations, and relaxed with its cell in r²SCAN (our DFT code). The gap with vibrations is from one snapshot, so its difference from the gap at rest is noisy. A gap is at Γ. It passes over one filled level for every 20 anions, and up to as many empty ones that are spread over fewer than ten atoms. The optical permittivity is from r²SCAN in VASP.", "check_against_measurements": {"summary": "This method failed its check, against internal photoemission from one group on 12 channels and photoemission from seven groups on silicon. Between channels, a change in the insulator's conduction edge over the channel's valence edge was 0.68 eV off (root mean square), where 0.5 was allowed and predicting no change gives 0.70. A change of insulator was 0.69 eV off for electrons, against 0.64, and 0.87 for holes, against 0.92. Without silica, both were about twice as far off as predicting no change. Against internal photoemission, the conduction edges of insulators other than silica lay 0.5 eV too low on silicon, on average, and 0.5 eV too high on germanium. Barriers for holes were 0.7 eV too high on average, and Al₂O₃'s and HfO₂'s on silicon 0.9 to 2.3 eV too high. Nine of the alloy channels weren't compared, SiGe among them. The channel's gap, which the barrier for electrons subtracts, is unchecked, as are the density, the permittivity and the bonds.", "properties": {}}, "caveats": ["By our own rule, a cell is partly crystallised if its cations' strongest Bragg peak is over half a perfect crystal's. Glassy ones have 0.15 to 0.4 of it, and some lie between.", "The hybrid's gaps of these glasses can miss those of real films by about 2 eV either way. Silica's is 9.9 eV against a measured 8.9 (Afanas'ev and Stesmans, 2000)."], "quench_ps": 13.8, "partly_crystallised": false, "density_g_cm3": 5.129, "optical_permittivity_zz": 3.636, "gap_ev": {"r2scan": 3.038, "hse06": 3.95, "dielectric_dependent_pbe0": 4.886, "dielectric_dependent_pbe0_with_vibrations": 4.611}, "cations": {"Ba": {"anions_around": 5.292, "median_bond_angstrom": 2.687}, "Y": {"anions_around": 5.625, "median_bond_angstrom": 2.249}}, "largest_force_left_ev_angstrom": 0.044, "structure_from_learned_potential": {"lattice_angstrom": [[12.063, 0.0, 0.0], [0.0, 12.063, 0.0], [0.0, 0.0, 12.063]], "sites_fractional": [["Ba", 0.7328, 0.0928, 0.8272], ["O", 0.5846, 0.217, 0.7381], ["Ba", 0.6233, 0.0367, 0.1928], ["Ba", 0.8697, 0.1977, 0.3976], ["Y", 0.1784, 0.4067, 0.3647], ["Ba", 0.2395, 0.7882, 0.1654], ["O", 0.7378, 0.7914, 0.5971], ["Y", 0.9539, 0.4195, 0.5814], ["O", 0.1747, 0.4434, 0.5416], ["Ba", 0.7017, 0.5835, 0.5933], ["Y", 0.1809, 0.2932, 0.6613], ["O", 0.5674, 0.2958, 0.4969], ["Ba", 0.8622, 0.4519, 0.8881], ["O", 0.3186, 0.2004, 0.5969], ["O", 0.314, 0.5866, 0.6839], ["O", 0.1973, 0.568, 0.2873], ["Y", 0.1348, 0.5837, 0.6884], ["O", 0.7627, 0.3987, 0.0676], ["Y", 0.7019, 0.2962, 0.6187], ["Ba", 0.4392, 0.5713, 0.8457], ["O", 0.064, 0.694, 0.8184], ["Ba", 0.4355, 0.5959, 0.3136], ["O", 0.3678, 0.3992, 0.3671], ["O", 0.2647, 0.918, 0.9831], ["O", 0.3052, 0.7517, 0.3992], ["Y", 0.1095, 0.3087, 0.8973], ["Y", 0.393, 0.9158, 0.364], ["Ba", 0.6628, 0.8114, 0.3978], ["Y", 0.3643, 0.7294, 0.5789], ["Y", 0.5846, 0.8169, 0.7048], ["O", 0.4545, 0.2352, 0.149], ["Y", 0.9751, 0.0997, 0.6583], ["Ba", 0.326, 0.4302, 0.0998], ["O", 0.7273, 0.662, 0.2649], ["O", 0.0174, 0.0078, 0.5097], ["Y", 0.1283, 0.6735, 0.4216], ["Ba", 0.4154, 0.2244, 0.8613], ["O", 0.5609, 0.442, 0.2152], ["Ba", 0.498, 0.1008, 0.574], ["O", 0.4598, 0.0933, 0.3596], ["O", 0.9548, 0.1424, 0.18], ["O", 0.0255, 0.833, 0.1089], ["O", 0.4065, 0.8025, 0.7538], ["O", 0.1072, 0.1618, 0.771], ["O", 0.6743, 0.1561, 0.0187], ["O", 0.9974, 0.5947, 0.5525], ["O", 0.7004, 0.2348, 0.2478], ["Ba", 0.7942, 0.4576, 0.2861], ["Ba", 0.2001, 0.1214, 0.4409], ["O", 0.474, 0.8711, 0.2152], ["Y", 0.0686, 0.2838, 0.1567], ["O", 0.4838, 0.879, 0.5285], ["O", 0.8435, 0.6693, 0.0328], ["O", 0.6331, 0.6621, 0.7867], ["Y", 0.5081, 0.2836, 0.3248], ["Y", 0.5927, 0.3214, 0.078], ["O", 0.9365, 0.2501, 0.9547], ["O", 0.1082, 0.4274, 0.0386], ["Ba", 0.0113, 0.9656, 0.2915], ["O", 0.7891, 0.9093, 0.2519], ["O", 0.0003, 0.3728, 0.3011], ["Ba", 0.3102, 0.0942, 0.145], ["O", 0.7986, 0.4266, 0.6998], ["O", 0.6399, 0.9102, 0.8427], ["O", 0.9433, 0.96, 0.78], ["O", 0.1759, 0.1959, 0.0243], ["O", 0.4891, 0.3983, 0.9577], ["O", 0.4012, 0.6481, 0.0514], ["O", 0.1735, 0.7461, 0.5914], ["Ba", 0.4575, 0.8441, 0.9759], ["Ba", 0.1979, 0.8655, 0.7828], ["O", 0.8046, 0.1522, 0.6196], ["O", 0.2704, 0.3539, 0.8109], ["Ba", 0.6386, 0.6006, 0.0828], ["Ba", 0.8278, 0.7857, 0.8548], ["Ba", 0.0571, 0.6349, 0.0133], ["Y", 0.8717, 0.7611, 0.198], ["Ba", 0.4053, 0.4221, 0.5745], ["O", 0.8074, 0.3804, 0.4808], ["O", 0.0449, 0.4219, 0.75], ["O", 0.5027, 0.6182, 0.5184], ["O", 0.202, 0.2493, 0.2678], ["Ba", 0.0495, 0.0293, 0.9729], ["O", 0.9912, 0.7575, 0.3467], ["O", 0.0342, 0.2507, 0.5514], ["Y", 0.8204, 0.2255, 0.0914], ["Ba", 0.9503, 0.8155, 0.5809], ["O", 0.2311, 0.9643, 0.2961]]}, "structure_after_r2scan": {"lattice_angstrom": [[11.861, -0.115, 0.057], [-0.115, 12.476, 0.333], [0.057, 0.333, 12.015]], "sites_fractional": [["Ba", 0.7277, 0.0721, 0.829], ["O", 0.578, 0.1892, 0.7282], ["Ba", 0.6384, 0.0461, 0.2053], ["Ba", 0.8888, 0.21, 0.3912], ["Y", 0.1769, 0.4111, 0.363], ["Ba", 0.1711, 0.7942, 0.1364], ["O", 0.7294, 0.7965, 0.6226], ["Y", 0.9459, 0.4276, 0.5822], ["O", 0.1162, 0.5021, 0.5037], ["Ba", 0.715, 0.5867, 0.6214], ["Y", 0.1872, 0.312, 0.6414], ["O", 0.5576, 0.2762, 0.4814], ["Ba", 0.8784, 0.4495, 0.8746], ["O", 0.3039, 0.254, 0.5236], ["O", 0.2976, 0.5756, 0.6633], ["O", 0.179, 0.5628, 0.2648], ["Y", 0.1136, 0.5999, 0.6867], ["O", 0.7781, 0.3992, 0.0649], ["Y", 0.6972, 0.2798, 0.6093], ["Ba", 0.4059, 0.5628, 0.8433], ["O", 0.0753, 0.7075, 0.822], ["Ba", 0.4651, 0.6153, 0.3019], ["O", 0.3628, 0.4363, 0.3723], ["O", 0.2561, 0.9212, 0.9823], ["O", 0.3096, 0.7357, 0.3887], ["Y", 0.1446, 0.3236, 0.8842], ["Y", 0.3664, 0.9087, 0.3553], ["Ba", 0.6412, 0.811, 0.4278], ["Y", 0.3631, 0.7255, 0.5742], ["Y", 0.5916, 0.7947, 0.7458], ["O", 0.4833, 0.2006, 0.1664], ["Y", 0.9857, 0.1109, 0.653], ["Ba", 0.3467, 0.4546, 0.1164], ["O", 0.6987, 0.6595, 0.2869], ["O", 0.0123, 0.0201, 0.5078], ["Y", 0.1364, 0.6659, 0.4083], ["Ba", 0.4344, 0.234, 0.8785], ["O", 0.5478, 0.4168, 0.2212], ["Ba", 0.4589, 0.1014, 0.5732], ["O", 0.397, 0.0884, 0.3705], ["O", 0.9903, 0.141, 0.1789], ["O", 0.9765, 0.8671, 0.0837], ["O", 0.4053, 0.7747, 0.7557], ["O", 0.125, 0.182, 0.7542], ["O", 0.7036, 0.1605, 0.0171], ["O", 0.9339, 0.6012, 0.6188], ["O", 0.7393, 0.2326, 0.2412], ["Ba", 0.7454, 0.4513, 0.293], ["Ba", 0.1871, 0.1241, 0.4136], ["O", 0.4746, 0.8959, 0.2149], ["Y", 0.1095, 0.2738, 0.138], ["O", 0.4512, 0.8865, 0.5207], ["O", 0.8402, 0.6557, 0.0617], ["O", 0.6221, 0.6352, 0.8131], ["Y", 0.4425, 0.2768, 0.3335], ["Y", 0.6065, 0.3102, 0.0946], ["O", 0.9804, 0.2714, 0.9657], ["O", 0.1498, 0.4272, 0.0271], ["Ba", 0.9865, 0.9602, 0.2907], ["O", 0.779, 0.9009, 0.2814], ["O", 0.0167, 0.3683, 0.2603], ["Ba", 0.3238, 0.0773, 0.1373], ["O", 0.788, 0.4001, 0.7042], ["O", 0.6371, 0.8893, 0.8795], ["O", 0.9637, 0.9742, 0.778], ["O", 0.2186, 0.2032, 0.0039], ["O", 0.5054, 0.3986, 0.9695], ["O", 0.4293, 0.6419, 0.0584], ["O", 0.1579, 0.7453, 0.5751], ["Ba", 0.4602, 0.8365, 0.011], ["Ba", 0.2108, 0.8604, 0.7858], ["O", 0.8129, 0.1527, 0.6228], ["O", 0.3052, 0.3547, 0.7796], ["Ba", 0.6427, 0.58, 0.0276], ["Ba", 0.8944, 0.7932, 0.9073], ["Ba", 0.0134, 0.5381, 0.1342], ["Y", 0.8406, 0.7545, 0.2095], ["Ba", 0.4298, 0.4364, 0.5695], ["O", 0.8085, 0.3778, 0.478], ["O", 0.061, 0.4223, 0.74], ["O", 0.5136, 0.6354, 0.5228], ["O", 0.2456, 0.2718, 0.2593], ["Ba", 0.065, 0.0506, 0.9588], ["O", 0.9972, 0.731, 0.3062], ["O", 0.0432, 0.2724, 0.535], ["Y", 0.848, 0.2343, 0.0923], ["Ba", 0.9462, 0.8291, 0.604], ["O", 0.2054, 0.948, 0.2725]]}, "run_times": ["r²SCAN and HSE06 on the channel's crystal in our DFT code (8 atoms): 227 s on 16 vCPUs (AMD EPYC).", "melt, quench and vibrations of the glass with PET-MAD, 6 runs (88 atoms): 1,200 to 1,798 s each on 4 vCPUs (AMD EPYC).", "r²SCAN relaxation of the glass in our DFT code, 6 runs (88 atoms): 262 to 971 s each on 16 vCPUs (AMD EPYC, Intel Xeon).", "levels of the glass in our DFT code, once with HSE06 and twice with dielectric-dependent PBE0, 6 runs (88 atoms): 263 to 503 s each on 16 vCPUs (AMD EPYC, Intel Xeon).", "melt and quench of the insulator on the channel with PET-MAD, 10 runs (214 atoms): 664 to 1,320 s each on 16 vCPUs (AMD EPYC, Intel Xeon).", "r²SCAN relaxation of the stack in our DFT code, 10 runs (214 atoms): 333 to 560 s each on 16 vCPUs (AMD EPYC, Intel Xeon)."]}